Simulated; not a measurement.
{"formula": "C10H6ClNO2", "space_group": "P2_1/c", "property": "electric field gradients and quadrupole couplings", "method": {"name": "r²SCAN+rVV10", "program": "dft", "known_error": "In our tests on 74 crystals, 83 quadrupole couplings of various elements lay typically 10% from the measured ones, and within 25% four times in five, though small ones can be far off."}, "notes": ["The gradients are for atoms at rest. Vzz is the tensor's principal value of largest size. A coupling is the size of eQVzz/h, for the isotope's tabulated quadrupole moment Q (Stone, IAEA, INDC(NDS)-0833, 2021). A site's number counts its element's sites in the structure's order.", "Our tests had no ²H, and no ¹⁴N in a molecule. Where water or a CH₃, NH₃ or NH₄ group turns, a measured coupling is an average, and can be far smaller.", "The remaining notes are on the crystal's structure and ground state.", "In a crystal of molecules, the gap in r²SCAN+rVV10 was typically 35 to 45% narrower than by G₀W₀ in our tests."], "caution": "Some of these results are doubtful; see the notes after them.", "values": {"sites": {"C1": {"Vzz_1e21_V_per_m2": 1.94, "asymmetry": 0.88}, "C2": {"Vzz_1e21_V_per_m2": 3.16, "asymmetry": 0.09}, "C3": {"Vzz_1e21_V_per_m2": 2.93, "asymmetry": 0.08}, "C4": {"Vzz_1e21_V_per_m2": 2.5, "asymmetry": 0.55}, "C5": {"Vzz_1e21_V_per_m2": 2.66, "asymmetry": 0.24}, "C6": {"Vzz_1e21_V_per_m2": 2.56, "asymmetry": 0.25}, "C7": {"Vzz_1e21_V_per_m2": -3.63, "asymmetry": 0.53}, "C8": {"Vzz_1e21_V_per_m2": 2.54, "asymmetry": 0.42}, "C9": {"Vzz_1e21_V_per_m2": -3.33, "asymmetry": 0.52}, "C10": {"Vzz_1e21_V_per_m2": 4.82, "asymmetry": 0.34}, "H1": {"Vzz_1e21_V_per_m2": 2.83, "asymmetry": 0.08, "isotope": "2H", "quadrupole_coupling_size_MHz": 0.195, "highest_NQR_line_MHz": 0.15}, "H2": {"Vzz_1e21_V_per_m2": 2.87, "asymmetry": 0.06, "isotope": "2H", "quadrupole_coupling_size_MHz": 0.199, "highest_NQR_line_MHz": 0.152}, "H3": {"Vzz_1e21_V_per_m2": 2.87, "asymmetry": 0.07, "isotope": "2H", "quadrupole_coupling_size_MHz": 0.198, "highest_NQR_line_MHz": 0.152}, "H4": {"Vzz_1e21_V_per_m2": 2.9, "asymmetry": 0.06, "isotope": "2H", "quadrupole_coupling_size_MHz": 0.2, "highest_NQR_line_MHz": 0.153}, "H5": {"Vzz_1e21_V_per_m2": 2.89, "asymmetry": 0.05, "isotope": "2H", "quadrupole_coupling_size_MHz": 0.2, "highest_NQR_line_MHz": 0.152}, "H6": {"Vzz_1e21_V_per_m2": 2.45, "asymmetry": 0.05, "isotope": "2H", "quadrupole_coupling_size_MHz": 0.169, "highest_NQR_line_MHz": 0.129}, "O1": {"Vzz_1e21_V_per_m2": 17.0, "asymmetry": 0.27, "isotope": "17O", "quadrupole_coupling_size_MHz": 10.5, "highest_NQR_line_MHz": 3.12}, "O2": {"Vzz_1e21_V_per_m2": -19.2, "asymmetry": 0.4, "isotope": "17O", "quadrupole_coupling_size_MHz": 11.9, "highest_NQR_line_MHz": 3.46}, "N": {"Vzz_1e21_V_per_m2": 11.5, "asymmetry": 0.82, "isotope": "14N", "quadrupole_coupling_size_MHz": 5.69, "highest_NQR_line_MHz": 5.43}, "Cl": {"Vzz_1e21_V_per_m2": 34.7, "asymmetry": 0.12, "Vzz_axis": "towards a neighbouring C", "isotope": "35Cl", "quadrupole_coupling_size_MHz": 68.5, "highest_NQR_line_MHz": 34.3}}}, "structure": {"cell": {"a": 3.796, "b": 9.1, "c": 24.842, "beta": 96.7}, "sites": [["C", "4e", 0.0144, 0.2005, 0.1297], ["C", "4e", 0.0353, 0.1567, 0.6097], ["C", "4e", 0.1094, 0.082, 0.0986], ["C", "4e", 0.1018, 0.6747, 0.3172], ["C", "4e", 0.1458, 0.1324, 0.5591], ["C", "4e", 0.219, 0.1054, 0.0481], ["C", "4e", 0.2322, 0.2481, 0.0285], ["C", "4e", 0.2562, 0.7248, 0.783], ["C", "4e", 0.3092, 0.6935, 0.2387], ["C", "4e", 0.4649, 0.7285, 0.1892], ["H", "4e", 0.0339, 0.5631, 0.8667], ["H", "4e", 0.0917, 0.5293, 0.6135], ["H", "4e", 0.1647, 0.0216, 0.5439], ["H", "4e", 0.2895, 0.0131, 0.0242], ["H", "4e", 0.3245, 0.6112, 0.7906], ["H", "4e", 0.5288, 0.6544, 0.6845], ["O", "4e", 0.197, 0.5543, 0.2448], ["O", "4e", 0.4764, 0.1359, 0.3439], ["N", "4e", 0.0637, 0.5437, 0.2942], ["Cl", "4e", 0.3511, 0.2232, 0.4639]], "relaxed_in": "r²SCAN+rVV10", "starting_structure": "a measured one from the Crystallography Open Database"}, "ground_state": {"method": "r²SCAN+rVV10", "program": "dft", "energy_above_hull_meV_per_atom": 398, "magnetic_order": "none"}, "notes_on_the_results": {"notes": ["Among the atoms of Cl, Vzz lies along 2 different directions.", "By Löwdin's projections, Cl's p orbital along the axis of Vzz holds 1.27 electrons, and the two across it 1.93 each on average. These counts move charge from anions to cations, so they compare only between sites with like neighbours, and to about 0.03 electron. In our tests such counts followed large changes of a gradient, but not always those of about 10%.", "Where the asymmetry is near 1, Vzz's sign and axis say little.", "The remaining notes are on the crystal's structure and ground state.", "Its volume ends 8% smaller than in the measured structure from which it began. The calculation leaves out thermal and zero-point expansion."]}, "run_times": {"this_property": ["r²SCAN+rVV10 single point with electric field gradients (80 atoms, 48 k-points): 29 s on 16 vCPUs (AMD EPYC).", "r²SCAN+rVV10 single point (80 atoms, 48 k-points): 64 s on 16 vCPUs (Intel Xeon).", "Together these used 25 vCPU-minutes."]}}